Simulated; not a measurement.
{"formula": "BaPd2InGa", "space_group": "P4/nmm", "property": "optical response and colour of a metal", "method": {"name": "r²SCAN", "program": "dft", "known_error": "In our tests on 21 metals, its reflectance near 633 nm missed the measured one by 4 percentage points in the median, but by 19 to 28 in copper, TiN and AuAl₂, and in an earlier test by 38 in VN."}, "notes": ["The spectrum is that of independent particles, without local fields or spin–orbit coupling. The free electrons' damping isn't calculated, but taken as 0.1 eV. The transitions between bands are smeared by 0.1 eV, and their lifetimes, which would smooth peaks and dips, are left out.", "A reflectance is a flat surface's at normal incidence, and the colour is that of its mirror reflection in daylight. They and ε are means over polarisations. The film is free-standing and has that mean ε, and the sunlight is AM1.5G. The sphere is far smaller than the wavelength, and a value for a range is a mean over photon energy.", "The lowest plasmon is taken as the first energy at which ε₁ rises through zero with an ε₂ under 2, or under 5 if that zero is sharp. The strongest peak of energy loss can lie far higher. Over 8 eV ε₁ often grazes zero, so the plasmon can be many eV wide, and another zero could have counted. Its energy hasn't been tested against measurement."], "values": {"unscreened_plasma_energy_of_free_electrons_eV": 4.06, "least_unscreened_plasma_energy_over_polarisations_eV": 2.78, "polarisation_of_plasmon_and_onset": "across c", "lowest_plasmon_eV": 10.36, "interband_onset_eV": null, "reflectance_percent": {"450 nm": 44, "550 nm": 65, "633 nm": 69, "650 nm": 68}, "permittivity_at_633_nm": {"ε1": -12, "ε2": 14}, "interband_ε2": {"0.5 eV": 80, "0.75 eV": 53, "1 eV": 40, "1.25 eV": 27, "1.5 eV": 20, "2 eV": 12, "3 eV": 6.6, "5 eV": 4.3}, "plasmonic_quality_−ε1/ε2_at_633_nm": 0.86, "colour_CIELAB": {"L*": 84, "a*": -1, "b*": 17, "C*": 17}, "sunlight_absorbed_by_an_opaque_piece_percent": 34, "daylight_through_a_10_nm_film_percent": 41, "width_of_hyperbolic_range_eV": 0.0, "absorption_of_a_small_sphere_in_water_um2_per_um3": {"400 to 700 nm": 31, "700 to 1350 nm": 4.9}, "mean_interband_ε2_from_800_to_2500_nm": 41}, "structure": {"origin_choice": 2, "cell": {"a": 4.779, "c": 10.13}, "sites": [["Ba", "2c", 0.25, 0.25, 0.2477], ["Pd", "2a", 0.75, 0.25, 0], ["Pd", "2c", 0.25, 0.25, 0.5974], ["In", "2c", 0.25, 0.25, 0.8724], ["Ga", "2b", 0.75, 0.25, 0.5]], "relaxed_in": "r²SCAN", "starting_structure": "a calculated one from the Open Quantum Materials Database"}, "ground_state": {"method": "r²SCAN", "program": "dft", "energy_above_hull_meV_per_atom": 75, "magnetic_order": "none"}, "notes_on_the_results": {"notes": ["The free electrons' plasma energy is 4.06 eV (4.6 across c and 2.8 along c). The plasmon is given for light polarised across c, where the crystal conducts best. That polarisation's ε₁ first rises through zero at 5.68 eV, but with an ε₂ of 3.8 that is too damped to count as a plasmon. With such a loss a zero counts only if its width is under a fifth of its energy, and this one's width is more than that energy. The lowest zero that is sharp, or has little loss, is the plasmon at 10.36 eV.", "Up to 8 eV, the mean ε₂ of the transitions between bands has local peaks of 6.9 at 3.2 eV and 4.4 at 6.7 eV. For light polarised across c, the ε₂ of the transitions between bands is already over 1 at 0.3 eV, the lowest energy that is looked at, so no onset is given. A clear window, in which it stays under 1 just above the plasmon, is looked for only where the plasmon lies under 5 eV.", "Between 0.5 and 5 eV, a small sphere of it in water absorbs with its most prominent peak at 2.72 eV, where its cross-section for each volume is 52 μm² per μm³ and ε is −3.5 + 5.1i for the polarisation that absorbs most. By 5 eV that cross-section has risen further, to 94. The sphere's plasmon needs ε₁ near −3.5 and a small ε₂.", "From 3.17 eV to 3.78 eV, ε₁ is negative for one polarisation and positive for another, and that is the widest of several such stretches. But to count as hyperbolic it has to be larger in size than ε₂ in both, and no such range is 0.05 eV wide. Within that stretch it comes nearest at 3.24 eV, where ε is −1.4 + 7.1i across c and 0.18 + 6.6i along c."]}, "run_times": {"this_property": ["r²SCAN single point with independent-particle optics (10 atoms, 294 k-points, 147-point k-mesh for the optics, 169 bands, k·p interpolation between the k-points): 2.4 min on 4 vCPUs (Intel Xeon)."]}}